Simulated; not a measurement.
{"formula": "Ti2TaB4", "space_group": "Immm", "property": "plasma frequency and Fermi velocity", "method": {"name": "r²SCAN", "program": "The DFT code and BoltzTraP2 26.3.1", "known_error": "In our tests on 28 metals, its plasma frequencies missed the measured ones by 13% in the median and were mostly too high, most of all in the magnets Fe and FeSn, at 1.7 and 2.6 times the measured."}, "notes": ["BoltzTraP2 interpolated the bands from 484 irreducible k-points. The sums over the Fermi surface are at 300 K, without spin–orbit coupling. The plasma frequency is Drude's, unscreened. All electrons are taken to have one mean free path λ, which isn't calculated. Correlations that make electrons heavier are left out."], "structure": {"cell": {"a": 3.055, "b": 3.275, "c": 13.801}, "sites": [["Ti", "4i", 0, 0, 0.1864], ["Ta", "2b", 0, 0.5, 0.5], ["B", "4i", 0, 0, 0.3661], ["B", "4j", 0.5, 0, 0.4336]], "relaxed_in": "r²SCAN", "starting_structure": "a calculated one from the Open Quantum Materials Database"}, "values": {"plasma_frequency_eV": 4.15, "rms_fermi_velocity_1e5_m_per_s": 4.84, "resistivity_times_mean_free_path_1e-16_ohm_m2": 14.7, "lowest_plasma_frequency_eV": 3.67, "highest_plasma_frequency_eV": 4.88, "resistivity_times_mean_free_path_along_best_axis_1e-16_ohm_m2": 10.8, "resistivity_times_mean_free_path_along_worst_axis_1e-16_ohm_m2": 18.0}, "ground_state": {"method": "r²SCAN", "program": "dft", "energy_above_hull_meV_per_atom": 50, "magnetic_order": "none"}, "notes_on_the_results": {"notes": ["The plasma frequency is 4.88 eV along a, 3.78 along b and 3.67 along c, with a root mean square of 4.15. On their own k-mesh, these sums have 0.28 states per eV and atom at the Fermi level.", "The resistivity times λ is 10.8 × 10⁻¹⁶ Ω m² along a, 17.6 along c and 18.0 along b, with a harmonic mean of 14.7."]}, "run_times": {"this_property": ["r²SCAN single point with band energies, 2 runs (7 atoms, 640 k-points): 12 s (bands at 192 k-points) and 14 s (bands at 320 k-points) on 4 vCPUs (AMD EPYC).", "r²SCAN single point with band energies (7 atoms, 640 k-points, bands at 484 k-points): 8 s on 16 vCPUs (AMD EPYC).", "BoltzTraP2, band interpolation and Boltzmann transport, 2 runs (7 atoms): 4 s (3 bands, 192 irreducible k-points) and 6 s (4 bands, 484 irreducible k-points) on 4 vCPUs (Intel Xeon).", "Together these used 4.5 vCPU-minutes."]}}